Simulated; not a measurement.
{"formula": "Cs2Ce2Se5", "space_group": "Cmce", "property": "band gap", "method": {"name": "HSE06, without phonons or spin–orbit coupling, but for the values that name the coupling", "program": "dft", "known_error": "In our three tests on gaps that end in an empty f level, HSE06 without spin–orbit coupling lay 0 to 1.1 eV above the measured optical gap."}, "notes": ["The change that spin–orbit coupling makes to the gap is from HSE06 made self-consistent with it.", "Coordinates of k are in the reciprocal axes of the conventional cell.", "The remaining notes are on the crystal's structure and ground state.", "r²SCAN leaves the 4f electron of trivalent Ce at the Fermi level, which can make an insulator a metal. A partly filled 4f shell has several states in r²SCAN, and a calculation can end in one that is up to 0.1 eV per atom above the lowest."], "caution": "The crystal's structure or ground state is in some doubt; see the notes after the results.", "structure": {"cell": {"a": 17.306, "b": 8.057, "c": 8.064}, "sites": [["Cs", "8d", 0.208, 0, 0], ["Ce", "8f", 0, 0.1643, 0.3361], ["Se", "4a", 0, 0, 0], ["Se", "16g", 0.1049, 0.1437, 0.6436]], "relaxed_in": "r²SCAN+rVV10", "starting_structure": "a calculated one from the Alexandria database"}, "values": {"band_gap_eV": 1.15, "gap_type": "direct", "valence_top_at": "zone-boundary point k = (1, 0, 0)", "conduction_bottom_at": "zone-boundary point k = (1, 0, 0)", "least_direct_gap_eV": 1.15, "band_gap_with_spin_orbit_eV": 0.91, "valence_top_with_spin_orbit_at": "Γ", "conduction_bottom_with_spin_orbit_at": "Γ", "least_direct_gap_with_spin_orbit_eV": 0.91}, "ground_state": {"method": "r²SCAN+rVV10", "program": "dft", "energy_above_hull_meV_per_atom": 45, "band_gap_eV": 0.52, "magnetic_order": "none"}, "notes_on_the_results": {"notes": ["The remaining notes are on the crystal's structure and ground state.", "Its Ce comes out tetravalent, with no moment, which is doubtful in a compound without N, O, F or Cl: in our tests Ce was trivalent in all 30 such compounds that had a gap and a measured structure, though most of their formulas ask for that. So the real crystal, if it exists, may have moments on Ce, and then a narrower gap or none, whatever the method's usual error."]}, "run_times": {"this_property": ["HSE06 single point with band energies (18 atoms, 36 k-points, bands at 3 k-points): 3.7 min on 32 vCPUs (AMD EPYC).", "HSE06 single point with band energies (18 atoms, 6 k-points, bands at 4 k-points): 3.1 min on 16 vCPUs (Intel Xeon).", "r²SCAN+SOC single point with band energies (18 atoms, 3×3×3 k-mesh, with a search for the band edges over many further k-points): 25 s on 16 vCPUs (Intel Xeon).", "HSE06+SOC single point with band energies (18 atoms, 6 k-points, bands at 1 k-point): 9.6 min on 32 vCPUs (AMD EPYC).", "r²SCAN single point, 2 runs (18 atoms): 25 s (3×3×3 k-mesh) and 54 s (90 k-points) on 4 vCPUs (Intel Xeon).", "r²SCAN single point with band energies (18 atoms, 48 k-points, bands at 64 k-points): 30 s on 16 vCPUs (Intel Xeon).", "r²SCAN single point with band energies (18 atoms, 48 k-points, bands at 8 k-points): 52 s on 4 vCPUs (Intel Xeon).", "Together these used 8.3 vCPU-hours."]}}